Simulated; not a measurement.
{"formula": "Li4AgCu3F12", "space_group": "Im-3", "property": "orbital make-up of the electronic states", "method": {"name": "r²SCAN+U (U = 3 eV on Cu), with Löwdin's projections of the states", "program": "our DFT code", "known_error": "In our tests on eleven compounds of Cr to Ni, VASP's U, which acts on other orbitals than our DFT code's, gave the d states 1 to 9 points more of the valence edge, in one made the lowest empty state another band's, and moved the d states' centre up by up to 0.4 eV and the anion's p down by up to 0.6 in the five where those were compared, while another choice of orbitals often changes a share by 10 to 60% of itself."}, "notes": ["Our DFT code projects the states on free atoms' orbitals, made orthogonal by Löwdin's method, and our own script averages over energy, so counts and shares are approximate.", "A shell's centre is the mean energy of the middle 80% of its filled states, over all its element's atoms, and its marks are the means around their 10% and 90% points. Its count includes its share of the bonds, so a formally empty shell has one too.", "What a shell has below the lowest energy that is counted, as in the 2s bands of N, O and F, is left out, so its count can be short.", "Energies are from the Fermi level, and states are counted down to −12 eV. A shell may have gaps between its marks, so its centre is a mean and needn't be a level. Weight in a distant band can pull a mark far out, and the centre too.", "The U lowers the filled states of the shell that it acts on and raises the empty ones, so these figures depend on its size.", "Densities of states are of both spins, and are converged to about 5%, except beside narrow peaks and in dips. Those at the Fermi level are averaged over about 0.1 eV, so beside a steep edge they take in its tail.", "The rest of the states lies in shells that aren't named, such as most elements' outer s, or in no orbital, as between the atoms. Most metals' empty p shells aren't projected on, so their neighbours' counts and shares take in part of that weight.", "The remaining notes are on the crystal's structure and ground state.", "r²SCAN+U can choose the wrong magnetic order, or give one to a crystal that really has none."], "caution": "The crystal's structure or ground state is in some doubt; see the notes after the results.", "values": {"filled_shells": {"Ag 4d": {"electrons_per_atom": 9.7, "centre_eV": -0.87, "lower_mark_eV": -2.6, "upper_mark_eV": -0.3}, "Cu 3d": {"electrons_per_atom": 9.1, "centre_eV": -2.92, "lower_mark_eV": -5.2, "upper_mark_eV": -1.1}, "F 2p": {"electrons_per_atom": 5.7, "centre_eV": -2.76, "lower_mark_eV": -4.7, "upper_mark_eV": -1.1}}, "states_at_the_fermi_level_per_eV_per_atom": 0.48, "mean_states_per_eV_per_atom_in_ranges_from_the_fermi_level": {"−1.5 to 0 eV": 0.88, "−0.3 to 0 eV": 0.51, "0 to 0.3 eV": 0.16, "0 to 1.5 eV": 0.032}, "shares_at_the_fermi_level_percent": {"F 2p": 53, "Ag 4d": 25, "Cu 3d": 21, "the rest": 1}, "states_at_the_fermi_level_per_eV_per_atom_of_its_element": {"Ag 4d": 2.39, "Cu 3d": 0.67, "F 2p": 0.43}}, "structure": {"cell": {"a": 7.357}, "sites": [["Li", "8c", 0.25, 0.25, 0.25], ["Ag", "2a", 0, 0, 0], ["Cu", "6b", 0, 0.5, 0.5], ["F", "24g", 0, 0.1735, 0.3142]], "relaxed_in": "r²SCAN+U (U = 3 eV on Cu)", "starting_structure": "a calculated one from the Alexandria database"}, "ground_state": {"method": "r²SCAN+U", "program": "our DFT code", "energy_above_hull_meV_per_atom": 43, "magnetic_order": "ferrimagnetic", "kind_of_order_is_decided_in_this_method": false}, "notes_on_the_results": {"notes": ["Within 1.5 eV of the Fermi level the density of states, per eV and atom and averaged over about 0.1 eV, is highest (2.05) at −1.40 eV. It stays above half of that from −1.98 to −1.23 eV, which reaches beyond those 1.5 eV. Within 1.5 eV of the Fermi level it is lowest (0.000) at the upper end of that range.", "The remaining notes are on the crystal's structure and ground state.", "The magnetic order is undecided, since the lowest states are too close to rank with confidence.", "The electrons with a U may settle in several states, and this is the lowest that a search found in this cell.", "The ground state's Fermi level lies less than 0.1 eV below a gap of about 2.9 eV, with 1 hole between them for every 20 atoms. A functional without exact exchange, or a high symmetry, can spread out a carrier that the real crystal traps.", "The crystal comes out as a metal with its U, which suits insulators: a U favours moments, and an order of charges or orbitals that would open a gap can be missed."]}, "run_times": {"this_property": ["Our DFT code, r²SCAN+U single point with density of states (20 atoms, 7×7×7 k-mesh, 13×13×13 k-mesh for the density of states, spin-polarised): 65 s on 16 vCPUs (Intel Xeon)."]}}